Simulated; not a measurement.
{"material": "amorphous SiO₂/largely crystalline HfO₂ with an oxide layer of 75% Cs and 25% Ga", "family": "dipole layers between amorphous silica and largely crystalline hafnia", "design": {"dopant": "Ga", "codopant": "Cs", "share": 75}, "added_cations_1e14_per_cm2": {"Cs": 5.44, "Ga": 1.81}, "method": "Learned potentials made this structure. NEP89 quenched the two films, and PET-MAD relaxed them, and then, with every mass set to 25 u, melted the middle of the stack at 5000 K, held it at 3200 K for 4.5 ps, cooled it to 1400 K in 9 ps and then to 100 K, and relaxed it. r²SCAN at 500 eV (PAW, Γ point, dipole correction) then relaxed it for up to 12 steps, towards 0.12 eV/Å. Atoms tagged 0 stayed where the potentials put them, and those tagged 2 moved as one body. The undoped stacks' and crystalline oxides' values were calculated beforehand in the DFT code, with the same PAW files. A threshold shift is the vacuum step of a blank, which is the same stack with a layer of HfO₂, less this stack's.", "check_against_measurements": "This method missed its check: for six elements, differences between mean shifts were 0.32 V off, where 0.25 was allowed and predicting no change gives 0.44. That supports a large change's direction, and not its size. The other quantities are unchecked. No measured shift was compared for Cs. No measured shift was compared for Ga.", "limits": "There is no silicon channel, gate metal or fixed charge, and the layer was put at the interface by hand. The potentials have no explicit long-range electrostatics. PET-MAD's energies favour large dipoles more than r²SCAN's do, so it probably exaggerates differences between layers. The slab's free faces can set its gap. The melt's height is fixed by an assumed volume for each oxide, which the added thickness mostly repeats.", "note": "This is one small glass. Its step scatters from glass to glass by 0.6 to 1.2 V, depending on the layer, so only the mean of many is a prediction. A state's shares are as the DFT code divides it among the atoms, and another division would give other shares.", "zero_of_the_shifts": "The blank only adds HfO₂ to HfO₂, which should shift nothing, yet its vacuum step lies 0.26 ± 0.05 V from that of the stack with no layer, for an unknown cause. So the zero of these shifts is unsure by about that much, and those from the blank were mostly more negative than the measured ones.", "threshold_shift_of_all_cells_V": {"mean": -1.679, "standard_error": 0.126, "cells": 123, "mean_from_the_stack_with_no_layer": -1.419}, "r2SCAN": {"vacuum_step_hafnia_less_silica_eV": 0.638, "slab_gap_eV": 4.0, "highest_filled_state_shares": {"O": 0.94, "Si": 0.01, "Hf": 0.03, "Ga": 0.0, "Cs": 0.02}, "lowest_empty_state_shares": {"O": 0.69, "Si": 0.28, "Hf": 0.0, "Ga": 0.0, "Cs": 0.03}, "threshold_shift_V": -1.092, "largest_force_left_eV_per_angstrom": 0.12, "dopants": {"Cs": {"effective_coordination_number": 5.33, "oxygen_bond_angstrom": 3.093, "share_of_its_oxygens_on_Si": 0.55, "share_of_its_oxygens_on_Hf": 0.52}, "Ga": {"effective_coordination_number": 3.91, "oxygen_bond_angstrom": 1.842, "share_of_its_oxygens_on_Si": 0.25, "share_of_its_oxygens_on_Hf": 0.75}}, "Si_O_Si_bridges": 45, "oxygens_on_one_Si": 6, "O_O_bonds": 0}, "structure_from_the_learned_potentials": {"cell_angstrom": [10.5, 10.5, 30.0], "elements": "O O Si Si Si O O O Si O O Si O O Si O Si O Si Si O O O O O Si O Si O O O O Si O Si Si O O Si O O O O Si O O O O O O Si O O Si O O O O O O Si O Si O Si Si O O O Si Si O O O O O O O Hf O O Hf O Hf O Hf Hf O Hf O Hf Hf O O Hf O O O Hf O O O O O O Hf O O Hf O O Hf O O Hf O Hf O Hf O Hf Hf Hf O Hf O Hf O O O Hf O O O O O O O O O Hf O O Hf Ga O Cs Cs O Cs O Cs O Cs O Ga Cs O", "tags": "11100011100110011011101000011110000000100010011110101111001111101011100022111121112122111221121122212221122111211111211112212211121212112211111211111111111111", "positions_angstrom": [[5.736, 9.09, 10.529], [9.533, 0.979, 10.458], [0.718, 6.37, 10.72], [5.177, 0.056, 6.773], [10.236, 8.836, 7.159], [8.065, 0.122, 8.472], [3.009, 3.259, 12.173], [1.528, 10.473, 10.358], [4.633, 3.476, 12.093], [1.141, 4.42, 7.552], [4.697, 5.555, 5.592], [1.616, 3.372, 11.396], [4.873, 4.972, 12.727], [2.021, 5.082, 5.188], [1.091, 3.98, 5.986], [1.402, 7.772, 11.05], [2.276, 8.188, 13.587], [6.965, 6.523, 6.736], [9.164, 10.161, 9.601], [4.816, 4.944, 9.422], [0.928, 6.296, 9.124], [5.476, 10.496, 8.336], [8.086, 6.881, 9.103], [4.266, 1.364, 6.374], [8.49, 2.088, 6.743], [3.159, 6.142, 5.718], [2.283, 10.496, 5.402], [4.663, 9.961, 9.639], [1.194, 4.945, 11.294], [1.81, 2.604, 9.961], [5.178, 6.438, 9.984], [9.384, 10.019, 6.363], [2.674, 8.983, 5.916], [4.204, 9.258, 6.493], [2.622, 1.268, 6.386], [8.585, 3.684, 6.399], [8.774, 4.814, 7.58], [2.877, 6.382, 7.305], [2.348, 1.141, 9.567], [6.706, 0.15, 6.167], [2.934, 7.616, 5.034], [1.292, 8.655, 6.748], [3.126, 8.549, 14.893], [8.154, 0.487, 6.894], [1.854, 2.555, 5.808], [8.61, 9.045, 10.653], [3.204, 4.842, 9.303], [8.448, 2.03, 12.69], [5.16, 3.782, 10.501], [9.471, 7.399, 6.966], [4.337, 6.322, 13.406], [7.084, 4.106, 5.809], [7.199, 7.093, 11.497], [9.768, 1.416, 12.102], [5.393, 2.369, 12.88], [3.411, 8.886, 9.72], [10.009, 3.853, 5.553], [5.543, 4.683, 7.956], [2.787, 9.275, 12.41], [9.665, 6.531, 11.125], [8.463, 7.444, 10.573], [4.969, 7.546, 12.507], [2.257, 9.117, 10.887], [2.164, 1.002, 7.946], [5.689, 7.526, 11.079], [2.068, 5.464, 8.369], [0.413, 2.616, 12.127], [3.907, 0.864, 10.068], [2.734, 6.612, 13.265], [8.352, 6.4, 7.598], [6.032, 5.204, 6.482], [10.206, 9.215, 8.739], [9.382, 3.307, 23.321], [1.876, 10.167, 22.702], [1.972, 1.785, 21.209], [7.447, 3.386, 18.839], [9.412, 5.592, 17.814], [2.233, 3.329, 19.14], [3.319, 8.568, 23.151], [10.18, 5.305, 21.027], [7.602, 4.529, 21.325], [8.699, 8.869, 19.607], [9.961, 8.651, 24.966], [5.823, 3.68, 21.813], [1.907, 1.572, 24.627], [3.088, 1.531, 22.964], [3.217, 6.927, 16.237], [5.045, 5.669, 22.073], [8.585, 1.755, 18.954], [4.136, 3.349, 23.117], [8.694, 1.388, 23.117], [0.608, 0.085, 20.962], [1.301, 6.554, 16.191], [6.818, 4.724, 23.862], [5.943, 10.4, 22.046], [4.769, 6.71, 19.56], [9.773, 7.001, 23.08], [7.22, 7.714, 24.892], [5.944, 6.588, 23.941], [4.334, 0.496, 18.461], [9.887, 10.142, 22.826], [1.512, 3.523, 22.828], [1.988, 8.619, 24.781], [6.902, 1.89, 22.146], [0.693, 8.196, 13.782], [0.634, 6.894, 24.541], [1.73, 6.783, 22.842], [3.653, 5.235, 17.316], [6.105, 7.336, 20.907], [2.38, 5.109, 21.077], [1.9, 4.998, 24.85], [3.509, 1.761, 19.67], [10.107, 0.201, 19.189], [7.744, 10.312, 18.634], [9.743, 10.264, 16.949], [3.719, 8.281, 17.537], [8.727, 5.211, 23.082], [2.249, 10.416, 19.702], [0.907, 3.53, 20.739], [2.887, 8.178, 21.133], [1.12, 6.928, 20.898], [3.031, 5.144, 23.142], [0.519, 3.356, 24.522], [10.345, 0.109, 12.798], [8.39, 8.51, 23.487], [9.903, 1.391, 24.809], [3.74, 9.139, 19.28], [9.793, 1.666, 21.338], [7.695, 9.127, 21.358], [7.387, 10.304, 23.485], [3.539, 5.158, 19.243], [9.923, 5.182, 24.862], [9.073, 1.669, 17.092], [5.404, 8.359, 22.704], [7.436, 6.853, 22.497], [10.481, 8.566, 20.67], [3.949, 6.734, 24.202], [4.315, 10.492, 23.389], [9.8, 8.372, 17.861], [5.432, 9.237, 20.341], [8.595, 4.879, 19.475], [4.719, 3.62, 20.051], [7.729, 7.008, 19.63], [0.695, 10.241, 24.415], [0.263, 6.792, 17.63], [9.97, 3.302, 19.342], [3.58, 0.734, 15.446], [6.722, 10.338, 13.165], [4.765, 6.33, 14.948], [8.141, 3.758, 10.449], [8.8, 9.572, 15.342], [6.844, 7.661, 16.659], [0.766, 0.066, 15.793], [0.808, 3.528, 16.375], [1.611, 6.522, 19.008], [10.372, 9.703, 14.335], [7.133, 3.546, 14.892], [4.546, 1.294, 21.307]]}, "structure_after_r2SCAN": {"cell_angstrom": [10.5, 10.5, 30.0], "elements": "O O Si Si Si O O O Si O O Si O O Si O Si O Si Si O O O O O Si O Si O O O O Si O Si Si O O Si O O O O Si O O O O O O Si O O Si O O O O O O Si O Si O Si Si O O O Si Si O O O O O O O Hf O O Hf O Hf O Hf Hf O Hf O Hf Hf O O Hf O O O Hf O O O O O O Hf O O Hf O O Hf O O Hf O Hf O Hf O Hf Hf Hf O Hf O Hf O O O Hf O O O O O O O O O Hf O O Hf Ga O Cs Cs O Cs O Cs O Cs O Ga Cs O", "tags": "11100011100110011011101000011110000000100010011110101111001111101011100022111121112122111221121122212221122111211111211112212211121212112211111211111111111111", "positions_angstrom": [[5.777, 9.147, 10.526], [9.561, 0.961, 10.458], [0.744, 6.378, 10.751], [5.177, 0.056, 6.773], [10.236, 8.836, 7.159], [8.065, 0.122, 8.472], [3.072, 3.284, 12.154], [1.542, 10.485, 10.361], [4.68, 3.604, 12.178], [1.141, 4.42, 7.552], [4.697, 5.555, 5.592], [1.668, 3.377, 11.403], [4.79, 5.058, 12.922], [2.021, 5.082, 5.188], [1.091, 3.98, 5.986], [1.42, 7.781, 11.095], [2.37, 8.399, 13.764], [6.965, 6.523, 6.736], [9.165, 10.155, 9.605], [4.828, 5.017, 9.425], [0.946, 6.296, 9.15], [5.476, 10.496, 8.336], [8.103, 6.866, 9.105], [4.266, 1.364, 6.374], [8.49, 2.088, 6.743], [3.159, 6.142, 5.718], [2.283, 10.496, 5.402], [4.672, 9.989, 9.659], [1.228, 4.955, 11.328], [1.841, 2.63, 9.948], [5.176, 6.54, 9.899], [9.384, 10.019, 6.363], [2.674, 8.983, 5.916], [4.204, 9.258, 6.493], [2.622, 1.268, 6.386], [8.585, 3.684, 6.399], [8.774, 4.814, 7.58], [2.877, 6.382, 7.305], [2.358, 1.154, 9.571], [6.706, 0.15, 6.167], [2.934, 7.616, 5.034], [1.292, 8.655, 6.748], [3.359, 8.892, 14.925], [8.154, 0.487, 6.894], [1.854, 2.555, 5.808], [8.616, 9.032, 10.648], [3.221, 4.856, 9.293], [8.493, 2.061, 12.656], [5.206, 3.96, 10.591], [9.471, 7.399, 6.966], [4.39, 6.492, 13.529], [7.084, 4.106, 5.809], [7.186, 7.088, 11.477], [9.81, 1.412, 12.101], [5.514, 2.506, 12.897], [3.43, 8.91, 9.777], [10.009, 3.853, 5.553], [5.543, 4.683, 7.956], [2.776, 9.364, 12.449], [9.682, 6.538, 11.14], [8.469, 7.431, 10.579], [4.94, 7.602, 12.446], [2.264, 9.14, 10.943], [2.164, 1.002, 7.946], [5.692, 7.576, 11.048], [2.068, 5.464, 8.369], [0.481, 2.583, 12.115], [3.922, 0.901, 10.055], [2.784, 6.804, 13.492], [8.352, 6.4, 7.598], [6.032, 5.204, 6.482], [10.206, 9.215, 8.739], [9.832, 3.944, 23.571], [2.327, 10.805, 22.953], [2.397, 2.413, 21.448], [7.962, 3.98, 19.125], [9.879, 6.206, 18.095], [2.742, 3.966, 19.392], [3.769, 9.205, 23.401], [10.651, 5.941, 21.277], [8.071, 5.16, 21.588], [9.138, 9.466, 19.856], [10.411, 9.288, 25.216], [6.288, 4.315, 22.091], [2.357, 2.21, 24.878], [3.538, 2.168, 23.215], [3.668, 7.475, 16.456], [5.501, 6.327, 22.307], [9.121, 2.362, 19.226], [4.586, 3.987, 23.367], [9.144, 2.025, 23.367], [1.048, 0.704, 21.193], [1.764, 7.102, 16.488], [7.268, 5.361, 24.112], [6.389, 11.041, 22.307], [5.149, 7.459, 19.797], [10.223, 7.638, 23.33], [7.67, 8.351, 25.142], [6.394, 7.225, 24.191], [4.775, 1.089, 18.684], [10.338, 10.78, 23.076], [1.962, 4.16, 23.078], [2.438, 9.256, 25.031], [7.337, 2.532, 22.427], [0.807, 8.434, 14.082], [1.084, 7.531, 24.791], [2.181, 7.42, 23.092], [4.18, 5.863, 17.594], [6.54, 7.99, 21.166], [2.848, 5.758, 21.316], [2.35, 5.635, 25.1], [3.964, 2.335, 19.916], [10.622, 0.801, 19.39], [8.252, 10.925, 18.844], [9.999, 10.812, 17.127], [4.189, 8.95, 17.634], [9.177, 5.848, 23.332], [2.754, 11.004, 19.989], [1.42, 4.189, 20.981], [3.336, 8.803, 21.397], [1.587, 7.583, 21.158], [3.481, 5.781, 23.392], [0.969, 3.993, 24.772], [10.327, 0.107, 12.839], [8.84, 9.148, 23.738], [10.353, 2.028, 25.059], [4.212, 9.691, 19.482], [10.153, 2.24, 21.527], [8.125, 9.761, 21.588], [7.837, 10.941, 23.735], [4.052, 5.781, 19.521], [10.374, 5.819, 25.112], [9.539, 2.268, 17.321], [5.854, 8.996, 22.954], [7.884, 7.499, 22.747], [10.911, 9.185, 20.921], [4.399, 7.371, 24.453], [4.765, 11.129, 23.639], [10.214, 8.961, 18.094], [5.86, 9.894, 20.594], [9.082, 5.481, 19.766], [5.219, 4.286, 20.321], [8.159, 7.619, 19.884], [1.145, 10.878, 24.665], [0.729, 7.41, 17.917], [10.487, 3.928, 19.592], [3.818, 1.021, 15.8], [6.722, 10.372, 13.283], [4.984, 6.672, 15.002], [8.114, 3.707, 10.451], [8.966, 10.047, 15.595], [7.453, 7.668, 16.8], [0.975, 0.461, 15.858], [1.278, 4.147, 16.681], [2.092, 7.208, 19.263], [10.517, 10.006, 14.527], [7.471, 3.437, 14.956], [4.999, 1.948, 21.561]]}, "run_times": ["melt and quench of 2 cells with the learned potential PET-MAD, 64 runs (158 atoms): 3,193 to 6,081 s each on 4 vCPUs (AMD EPYC).", "r²SCAN relaxation, 125 runs (158 atoms): 126 to 1,366 s each on 16 vCPUs (AMD EPYC, Intel Xeon).", "HSE06 single point, 4 runs (158 atoms): 643 to 978 s each on 16 vCPUs (AMD EPYC, Intel Xeon)."]}